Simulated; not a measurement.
{"material": "MoSSe on PtSeS", "family": "stacked monolayers of transition-metal dichalcogenides", "design": {"first": "PtSeS", "second": "MoSSe"}, "what": "The band offsets of one monolayer on another. The barrier for an electron is the second sheet's conduction edge less the first's, and for a hole the first's valence edge less the second's. Where a sheet's two faces are of different elements, the one named last faces the other sheet. A polar sheet's free structure may be given either way up. No sheet's stability was tested. Structures are Cartesian, in Å.", "method": "Each free sheet is relaxed in r²SCAN+rVV10 within its structure type, after a rough relaxation in PBEsol. Its band edges against the vacuum are HSE06's, with r²SCAN's shift by spin–orbit coupling. A slightly strained common cell, relaxed in r²SCAN+rVV10, adds the dipole that joining makes. It stands for a twisted or incommensurate stack, on which the spacing and binding depend. The sheets' mixing of states and screening of each other are left out, as are excitons, and an alloy is one ordered cell. All is in VASP, without spin polarisation.", "check_against_measurements": {"summary": "Five measured barriers for electrons, all between dichalcogenides of Mo, W or Pt, were missed by 0.07 eV on average, and the difference between two that share a sheet by 0.13 eV, against 0.29 for predicting no change. Three are differences of excitons' energies that neglect their binding, so are probably too small (Baranowski 2017, Catanzaro 2023, Zhao 2024), one is converted from a valence offset (Li 2021, with Goryca 2019's gaps), and the only one from tunnelling spectra was missed by 0.26 eV (Zhang 2025). No polar sheet, no sheet of Zr, Hf or Pd, and no gap or binding energy was checked.", "properties": {"barrier for electrons": {"bar": "missed, with only five measured junctions and four independent changes, where it asks for six of each (their error in a change was 0.13 eV, against 0.29 for predicting none)", "least_change_taken_as_resolved": "0.3 eV"}}, "failed": {"barrier for holes": "an error in a change of 1.12 eV, against a bar of 0.35 and 1.07 for predicting no change, mostly through three doubtful measurements among nine"}}, "first": {"name": "PtSeS", "formula": "PtSeS", "structure_type": "octahedra, like CdI₂", "edges_against_the_facing_vacuum_eV": {"r2SCAN": {"valence": -6.623, "conduction": -4.838}, "HSE06": {"valence": -6.923, "conduction": -4.655}, "HSE06_with_spin_orbit_shift": {"valence": -6.786, "conduction": -4.675}}, "edges_in_this_cell's_zone": ["Γ", "0.45 Å⁻¹ from Γ"], "gap_eV": 2.111, "least_direct_gap_eV": 2.29, "vacuum_rise_from_far_to_facing_side_eV": 0.744, "before_relaxing": {"symbols": ["S", "Pt", "Se"], "cell": [[3.4463, 0.0, 0.0], [-1.72315, 2.984583, 0.0], [0.0, 0.0, 16.970596]], "positions": [[-0.0, 1.989722, 7.0], [0.0, 0.0, 8.359818], [1.72315, 0.994861, 9.970596]]}, "relaxed": {"symbols": ["S", "Pt", "Se"], "cell": [[3.606292, 0.0, 0.0], [-1.803146, 3.12314, 0.0], [0.0, 0.0, 16.576884]], "positions": [[-0.0, 2.082093, 7.0], [-0.0, 0.0, 8.224162], [1.803146, 1.041047, 9.576884]]}}, "second": {"name": "MoSSe", "formula": "MoSeS", "structure_type": "trigonal prisms, like MoS₂", "edges_against_the_facing_vacuum_eV": {"r2SCAN": {"valence": -5.475, "conduction": -3.816}, "HSE06": {"valence": -5.696, "conduction": -3.662}, "HSE06_with_spin_orbit_shift": {"valence": -5.606, "conduction": -3.668}}, "edges_in_this_cell's_zone": ["K", "K"], "gap_eV": 1.938, "least_direct_gap_eV": 1.938, "vacuum_rise_from_far_to_facing_side_eV": -0.748, "before_relaxing": {"symbols": ["S", "Mo", "Se"], "cell": [[3.1571, 0.0, 0.0], [-1.57855, 2.734129, 0.0], [0.0, 0.0, 17.374148]], "positions": [[-0.0, 1.822753, 7.0], [0.0, 0.0, 8.576602], [-0.0, 1.822753, 10.374148]]}, "relaxed": {"symbols": ["S", "Mo", "Se"], "cell": [[3.239897, 0.0, 0.0], [-1.619949, 2.805833, 0.0], [0.0, 0.0, 17.215508]], "positions": [[-0.0, 1.870555, 7.0], [-0.0, 0.0, 8.522285], [-0.0, 1.870555, 10.215508]]}}, "alignment": "type II, with electrons in PtSeS and holes in MoSSe, 1.08 eV apart", "barriers_from_first_into_second_eV": {"electron": 0.862, "hole": -1.035}, "stack": {"principal_strains": [[0.0094, 0.0094], [-0.0091, -0.0091]], "spacing_A": 3.424, "rigid_binding_meV_per_A2": 16.34, "rise_of_second_sheet_by_the_dipole_eV": -0.145, "before_relaxing": {"symbols": ["S", "Pt", "Se", "S", "Pt", "Se", "S", "Pt", "Se", "S", "Pt", "Se", "S", "Pt", "Se", "S", "Pt", "Se", "S", "Pt", "Se", "S", "Mo", "Se", "S", "Mo", "Se", "S", "Mo", "Se", "S", "Mo", "Se", "S", "Mo", "Se", "S", "Mo", "Se", "S", "Mo", "Se", "S", "Mo", "Se", "S", "Mo", "Se"], "cell": [[9.630934, 0.0, 0.0], [-4.815467, 8.340633, 0.0], [0.0, 0.0, 23.131392]], "positions": [[4.127543, 0.794346, 9.576884], [6.191315, 1.191519, 8.352722], [4.815467, 2.780211, 7.0], [3.43962, 4.368903, 9.576884], [5.503391, 4.766076, 8.352722], [4.127543, 6.354768, 7.0], [0.687924, 1.985865, 9.576884], [2.751695, 2.383038, 8.352722], [1.375847, 3.97173, 7.0], [2.751696, 7.94346, 9.576884], [0.0, 0.0, 8.352722], [8.255086, 1.588692, 7.0], [1e-06, 5.560422, 9.576884], [2.063772, 5.957595, 8.352722], [0.687924, 7.546287, 7.0], [6.879239, 3.177384, 9.576884], [-0.687924, 3.574557, 8.352722], [-2.063772, 5.163249, 7.0], [-3.439619, 6.751941, 9.576884], [-1.375847, 7.149114, 8.352722], [2.063771, 0.397173, 7.0], [-1.295156, 4.803685, 16.131392], [-2.900311, 5.730422, 14.609107], [-1.295156, 4.803685, 12.915884], [1.915155, 4.803685, 16.131392], [0.31, 5.730422, 14.609107], [1.915155, 4.803685, 12.915884], [5.125467, 4.803685, 16.131392], [3.520311, 5.730422, 14.609107], [5.125467, 4.803685, 12.915884], [0.31, 2.023474, 16.131392], [-1.295156, 2.950211, 14.609107], [0.31, 2.023474, 12.915884], [3.520311, 2.023474, 16.131392], [1.915156, 2.950211, 14.609107], [3.520311, 2.023474, 12.915884], [6.730622, 2.023474, 16.131392], [5.125467, 2.950211, 14.609107], [6.730622, 2.023474, 12.915884], [-2.900311, 7.583896, 16.131392], [0.31, 0.17, 14.609107], [-2.900311, 7.583896, 12.915884], [0.31, 7.583896, 16.131392], [3.520311, 0.17, 14.609107], [0.31, 7.583896, 12.915884], [3.520311, 7.583896, 16.131392], [6.730622, 0.17, 14.609107], [3.520311, 7.583896, 12.915884]]}, "relaxed": {"symbols": ["S", "Pt", "Se", "S", "Pt", "Se", "S", "Pt", "Se", "S", "Pt", "Se", "S", "Pt", "Se", "S", "Pt", "Se", "S", "Pt", "Se", "S", "Mo", "Se", "S", "Mo", "Se", "S", "Mo", "Se", "S", "Mo", "Se", "S", "Mo", "Se", "S", "Mo", "Se", "S", "Mo", "Se", "S", "Mo", "Se", "S", "Mo", "Se"], "cell": [[9.630934, 0.0, 0.0], [-4.815467, 8.340633, 0.0], [0.0, 0.0, 23.207911]], "positions": [[4.127941, 0.791816, 9.546159], [6.190377, 1.191666, 8.336517], [4.815686, 2.780072, 7.0], [3.440905, 4.368523, 9.546693], [5.503317, 4.76564, 8.334381], [4.126764, 6.354549, 7.001738], [0.693034, 1.986862, 9.535879], [2.753107, 2.383104, 8.33549], [1.376002, 3.972243, 7.002967], [2.744682, 7.946014, 9.541435], [-0.000368, -0.000658, 8.337521], [8.255129, 1.589278, 7.003112], [0.002717, 5.561552, 9.548138], [2.063208, 5.956868, 8.337927], [0.687358, 7.545802, 7.003771], [6.878812, 3.182677, 9.544314], [-0.688141, 3.575915, 8.337562], [-2.062954, 5.163273, 7.002617], [-3.441681, 6.74473, 9.542953], [-1.374912, 7.148778, 8.338662], [2.064216, 0.396383, 7.003142], [-1.296833, 4.803973, 16.204371], [-2.900204, 5.7313, 14.671652], [-1.297534, 4.802736, 12.964603], [1.914459, 4.804108, 16.20472], [0.308879, 5.730496, 14.671166], [1.912136, 4.804643, 12.963796], [5.126016, 4.802803, 16.204076], [3.520946, 5.728808, 14.672674], [5.127749, 4.804415, 12.963084], [0.309722, 2.024795, 16.207868], [-1.297675, 2.95036, 14.675215], [0.305288, 2.02324, 12.978638], [3.521496, 2.02493, 16.204453], [1.914501, 2.951932, 14.674049], [3.517619, 2.0266, 12.965815], [6.729749, 2.022487, 16.204527], [5.125611, 2.950409, 14.670732], [6.730446, 2.017191, 12.968718], [-2.898767, 7.58381, 16.206275], [0.311192, 0.16977, 14.678144], [-2.897029, 7.58998, 12.970007], [0.309682, 7.583947, 16.204683], [3.522081, 0.171655, 14.67247], [0.31144, 7.583044, 12.962243], [3.520395, 7.583109, 16.207911], [6.731185, 0.167389, 14.673476], [3.526121, 7.581542, 12.972895]]}}, "run_times": ["r²SCAN+rVV10 relaxation of a free sheet in VASP, on 9×9 k-points (3 atoms): 334 s on 16 vCPUs (Intel Xeon).", "r²SCAN and HSE06 bands of a free sheet in VASP, on 18×18 k-points, 2 runs (3 atoms): 274 to 279 s each on 16 vCPUs (AMD EPYC, Intel Xeon).", "r²SCAN bands of a free sheet with spin–orbit coupling in VASP, on 36×36 k-points, 2 runs (3 atoms): 374 to 435 s each on 16 vCPUs (Intel Xeon).", "r²SCAN+rVV10 relaxation of a free sheet in VASP, on 10×10 k-points (3 atoms): 259 s on 16 vCPUs (AMD EPYC).", "r²SCAN+rVV10 search for the stack's spacing in VASP, on 3×3 k-points (48 atoms): 1,637 s on 16 vCPUs (AMD EPYC).", "r²SCAN+rVV10 relaxation of the stack in VASP, on 3×3 k-points (48 atoms): 1,541 s on 16 vCPUs (Intel Xeon).", "r²SCAN+rVV10 energy and dipole of the stack in VASP, on 3×3 k-points (48 atoms): 953 s on 16 vCPUs (Intel Xeon).", "r²SCAN+rVV10 energy and dipole of the stack's lower sheet in VASP, on 3×3 k-points (21 atoms): 354 s on 16 vCPUs (Intel Xeon).", "r²SCAN+rVV10 energy and dipole of the stack's upper sheet in VASP, on 3×3 k-points (27 atoms): 557 s on 16 vCPUs (AMD EPYC)."]}